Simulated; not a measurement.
{"formula": "Ra3Mg2As4", "space_group": "C2/m", "property": "electric field gradients and quadrupole couplings", "method": {"name": "r²SCAN+rVV10", "program": "dft", "known_error": "In our tests on 74 crystals, 83 quadrupole couplings of various elements lay typically 10% from the measured ones, and within 25% four times in five, though small ones can be far off."}, "notes": ["The gradients are for atoms at rest. Vzz is the tensor's principal value of largest size. A coupling is the size of eQVzz/h, for the isotope's tabulated quadrupole moment Q (Stone, IAEA, INDC(NDS)-0833, 2021). A site's number counts its element's sites in the structure's order.", "We haven't compared a gradient at Ra1 and Ra2 with measurement, so the known error doesn't cover it.", "The values leave out spin–orbit coupling.", "The remaining notes are on the crystal's structure and ground state.", "Nearly all the compounds of Ra from which the hull is built are copies of like elements' compounds, so a missing competing phase is likelier than usual."], "caution": "Some of these results are doubtful; see the notes after them.", "structure": {"cell": {"a": 17.557, "b": 4.641, "c": 7.466, "beta": 112.66}, "sites": [["Ra", "2a", 0, 0, 0], ["Ra", "4i", 0.1405, 0, 0.5624], ["Mg", "4i", 0.323, 0, 0.0276], ["As", "4i", 0.2067, 0, 0.1733], ["As", "4i", 0.4851, 0, 0.3215]], "relaxed_in": "r²SCAN+rVV10", "starting_structure": "a guess, made by putting other elements into another crystal's structure, with its cell estimated from like compounds, by learned potentials and a fit to DFT's volumes"}, "values": {"sites": {"Ra1": {"Vzz_1e21_V_per_m2": -25.5, "asymmetry": 0.55}, "Ra2": {"Vzz_1e21_V_per_m2": 10.1, "asymmetry": 0.57}, "Mg": {"Vzz_1e21_V_per_m2": 0.79, "asymmetry": 0.82, "isotope": "25Mg", "quadrupole_coupling_size_MHz": 3.8, "highest_NQR_line_MHz": 1.04}, "As1": {"Vzz_1e21_V_per_m2": -3.18, "asymmetry": 0.9, "Vzz_axis": "at 28° to its shortest bond (to Mg)", "isotope": "75As", "quadrupole_coupling_size_MHz": 23.9, "highest_NQR_line_MHz": 13.5}, "As2": {"Vzz_1e21_V_per_m2": 30.4, "asymmetry": 0.38, "Vzz_axis": "towards a neighbouring As", "isotope": "75As", "quadrupole_coupling_size_MHz": 229, "highest_NQR_line_MHz": 117}}}, "ground_state": {"method": "r²SCAN+rVV10", "program": "dft", "energy_above_hull_meV_per_atom": 4, "magnetic_order": "none"}, "notes_on_the_results": {"notes": ["By Löwdin's projections, As1's p orbital along the axis of Vzz holds 1.48 electrons, and the two across it 1.49 each on average; As2's p orbital along the axis of Vzz holds 0.96 electrons, and the two across it 1.46 each on average. These counts move charge from anions to cations, so they compare only between sites with like neighbours, and to about 0.03 electron. In our tests such counts followed large changes of a gradient, but not always those of about 10%.", "Where the asymmetry is near 1, Vzz's sign and axis say little.", "The remaining notes are on the crystal's structure and ground state.", "The ground state's bands, in r²SCAN+rVV10, touch or overlap only slightly, and that functional can close a real gap."]}, "run_times": {"this_property": ["r²SCAN+rVV10 single point with electric field gradients (9 atoms, 135 k-points): 49 s on 4 vCPUs (Intel Xeon).", "r²SCAN+rVV10 single point (9 atoms, 135 k-points): 69 s on 4 vCPUs (Intel Xeon).", "Together these used 7.9 vCPU-minutes."]}}